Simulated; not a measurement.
{"formula": "LaSc(PO4)2", "space_group": "P-3m1", "property": "effective masses", "method": {"name": "r²SCAN without spin–orbit coupling or phonons, as the bare bands' conductivity masses, averaged over each edge's carriers at 300 K", "program": "The DFT code and BoltzTraP2 26.3.1", "known_error": "In our tests against HSE06 with spin–orbit coupling, r²SCAN's mean masses were 8% off for the electrons of 12 semiconductors and 13% off for the holes of nine, which were mostly too light."}, "notes": ["A carrier's mass is the harmonic mean over directions.", "The distance to the next band is the least at one k-point, among the states within 0.1 eV of the edge.", "The remaining notes are on the crystal's structure and ground state.", "The gap in r²SCAN is typically 20 to 30% too narrow, by our tests."], "caution": "Some of these results are doubtful; see the notes after them.", "structure": {"cell": {"a": 5.171, "c": 6.928}, "sites": [["La", "1a", 0, 0, 0], ["Sc", "1b", 0, 0, 0.5], ["P", "2d", "1/3", "2/3", 0.2259], ["O", "2d", "1/3", "2/3", 0.0059], ["O", "6i", 0.1715, 0.8285, 0.2994]], "relaxed_in": "r²SCAN", "starting_structure": "a calculated one from the Alexandria database"}, "values": {"electron_mass_mₑ": 2.9, "electron_masses_by_direction_mₑ": {"in the ab plane": 2.7, "along c": 3.8}, "electron_density_of_states_mass_mₑ": 2.9, "effective_density_of_conduction_states_at_300_K_per_cm3": 1.2e+20, "conduction_bottom_at": "A", "distance_to_the_next_conduction_band_eV": 0.26, "hole_mass_mₑ": 2.2, "hole_masses_by_direction_mₑ": {"in the ab plane": 1.5, "along c": 35}, "hole_density_of_states_mass_mₑ": 3.5, "effective_density_of_valence_states_at_300_K_per_cm3": 1.6e+20, "valence_top_at": "Γ", "distance_to_the_next_valence_band_eV": 0.12}, "ground_state": {"method": "r²SCAN", "program": "dft", "energy_above_hull_meV_per_atom": 62, "magnetic_order": "none"}, "notes_on_the_results": {"notes": ["HSE06 puts the conduction bottom at Γ, so the electrons' masses may differ from these."]}, "run_times": {"this_property": ["r²SCAN single point with band energies, 2 runs (12 atoms, 72 k-points): 11 s (bands at 19 k-points) and 18 s (bands at 50 k-points) on 4 vCPUs (AMD EPYC).", "r²SCAN single point with band energies, 3 runs (12 atoms, 72 k-points): from 9 s (bands at 320 k-points) to 12 s (bands at 130 k-points) on 16 vCPUs (AMD EPYC), summing to 31 s.", "BoltzTraP2, band interpolation and Boltzmann transport (12 atoms, 10 bands, 167 irreducible k-points): 10 s on 4 vCPUs (AMD EPYC).", "Together these used 11 vCPU-minutes."]}}